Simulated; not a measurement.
{"formula": "C14H8CuN8", "space_group": "Cc", "property": "band gap and magnetic moments under pressure", "method": {"name": "r²SCAN+rVV10, from cells of slightly less and more volume with the shape and atoms relaxed, at 0 K", "program": "dft", "known_error": "In our tests of r²SCAN on nine mostly stiff crystals without moments, the gap's dE/d ln V was on average 1.0 eV from the measured one and its dE/dP 7 meV per GPa, though a soft crystal's error per GPa can be many times that, and those tests say nothing of a magnet's slopes."}, "notes": ["Its molecules, chains or layers are only weakly bound to one another, so the modulus, and any slope per GPa, is rough.", "The remaining notes are on the crystal's structure and ground state.", "Without a U, the gap in r²SCAN+rVV10 of a compound with moments on an open d shell can be several times too narrow.", "r²SCAN+rVV10 can choose the wrong magnetic order, or give one to a crystal that really has none."], "caution": "Some of these results are doubtful; see the notes after them.", "structure": {"cell": {"a": 8.509, "b": 17.388, "c": 9.834, "beta": 113.76}, "sites": [["Cu", "4a", -0.0003, 0.1871, -0.0068], ["C", "4a", -0.0024, 0.2297, 0.3442], ["C", "4a", 0.0279, 0.0963, 0.7289], ["C", "4a", 0.0403, 0.0222, 0.1251], ["C", "4a", 0.054, 0.4318, 0.0272], ["C", "4a", 0.0881, 0.3537, 0.026], ["C", "4a", 0.1499, 0.3908, 0.7378], ["C", "4a", 0.146, 0.3723, 0.3792], ["C", "4a", 0.1747, 0.2395, 0.4015], ["C", "4a", 0.2553, 0.0993, 0.4425], ["C", "4a", 0.2988, 0.1764, 0.4439], ["C", "4a", 0.3853, 0.0447, 0.486], ["C", "4a", 0.396, 0.1779, 0.1343], ["C", "4a", 0.3933, 0.2056, 0.8047], ["C", "4a", 0.4686, 0.1334, 0.8218], ["N", "4a", 0.0085, 0.0845, 0.0783], ["N", "4a", 0.059, 0.3295, 0.6829], ["N", "4a", 0.0964, 0.0447, 0.6763], ["N", "4a", 0.2486, 0.4406, 0.7906], ["N", "4a", 0.2456, 0.31, 0.4193], ["N", "4a", 0.2498, 0.1936, 0.0867], ["N", "4a", 0.4638, 0.1988, 0.4863], ["N", "4a", 0.4845, 0.3508, 0.2788], ["H", "4a", 0.1591, 0.4724, 0.064], ["H", "4a", 0.1226, 0.0826, 0.4101], ["H", "4a", 0.2111, 0.4271, 0.3919], ["H", "4a", 0.2176, 0.3321, 0.06], ["H", "4a", 0.2551, 0.2122, 0.7606], ["H", "4a", 0.3542, 0.0156, 0.989], ["H", "4a", 0.3912, 0.0819, 0.7884], ["H", "4a", 0.4427, 0.3274, 0.8299]], "relaxed_in": "r²SCAN+rVV10", "starting_structure": "a measured one from the Crystallography Open Database"}, "values": {"gap_slope_with_pressure_meV_per_GPa": 16.5, "gap_slope_with_log_volume_eV": -0.25, "least_direct_gap_slope_with_log_volume_eV": -0.32, "log_moment_slope_with_log_volume": null, "hydrostatic_bulk_modulus_GPa": 14.9}, "ground_state": {"method": "r²SCAN+rVV10", "program": "dft", "energy_above_hull_meV_per_atom": 291, "band_gap_eV": 1.6, "magnetic_order": "ferromagnetic", "kind_of_order_is_decided_in_this_method": false}, "notes_on_the_results": {"notes": ["With 2% less and more volume (steps of 0.02 in ln V), and the shape and atoms relaxed, in the same magnetic order, the pressure changes by +0.32 and −0.27 GPa, which is a bulk modulus of 14.9 GPa. Each 1% of volume changes a by 0.27%, b by 0.07% and c by 0.74%, and the angles too.", "The r²SCAN+rVV10 gap changes by +6 meV when squeezed and by −4 meV when stretched, so dE/d ln V is −0.25 eV and dE/dP is 16.5 meV per GPa.", "The least direct gap changes by +7 meV when squeezed and by −5 meV when stretched, so its dE/d ln V is −0.32 eV and its dE/dP is 21.4 meV per GPa.", "The moments are too weak for a slope, at 0.040 μB per atom. From the squeezed cell to the stretched one, the integral of the spin density's size is 0.040, 0.040 and 0.040 μB per atom.", "A slope of under 1 eV in the volume is within the method's error, so even its sign is unsure.", "The remaining notes are on the crystal's structure and ground state.", "Its volume ends 6% smaller and its cell's c ends 6% shorter than in the measured structure from which it began. The calculation leaves out thermal and zero-point expansion.", "The magnetic order is undecided, since the lowest states are too close to rank with confidence.", "The gap depends on the order: in r²SCAN+rVV10 and on the same k-points, another state, with opposed spins and no net moment, has a gap that is 0.10 eV wider."]}, "run_times": {"this_property": ["r²SCAN+rVV10 relaxation in a fixed cell, 9 runs (62 atoms, 80 k-points, spin-polarised): from 2.4 min (1 step) to 9.0 min (9 steps) on 16 vCPUs, summing to 52 min.", "r²SCAN+rVV10 single point with band energies, 3 runs (62 atoms, 80 k-points, bands at 34 k-points, spin-polarised): 2.3 to 3.8 min each on 16 vCPUs (Intel Xeon), summing to 9.1 min.", "Together these used 16 vCPU-hours."]}}